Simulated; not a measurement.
{"formula": "Pd2Si", "space_group": "Pnma", "property": "electron–phonon coupling and superconductivity", "method": {"name": "Harmonic phonons and their coupling to the electrons by linear response in r²SCAN, without spin–orbit coupling, and then the isotropic Eliashberg equations, with an assumed μ* of 0.13, the conventional value (arXiv:cond-mat/9604124), which we take at the phonons' root mean square energy", "program": "dft", "known_error": "In our tests on 39 superconductors it gave 0.3 to 5.5 times the measured transition temperature, and typically 1.3 times, on 20 its λ was typically 1.5 times the value inferred from experiment, and a few metals that hardly superconduct, or don't, got transitions of up to 12 K."}, "notes": ["The mesh of phonons stands for a supercell 11 Å wide. The electrons' smearing of 0.4 eV, with which the phonons were calculated, can hide a weak charge-density wave. For the sums over the Fermi surface, the phonons and their coupling were interpolated onto a much denser mesh.", "The anisotropic transition temperature is from equations that let the gap vary over the Fermi surface, and follow the density of states away from the Fermi level.", "A transition temperature of zero means that none was found down to 0.1 K."], "caution": "Some of these results are doubtful; see the notes after them.", "values": {"electron_phonon_coupling_lambda": 0.32, "lambda_by_the_element_that_moves": {"Pd": 0.26, "Si": 0.06}, "three_lowest_branches_share_of_lambda_percent": 36, "most_strongly_coupled_share_of_the_zone_that_gives_half_of_lambda_percent": 34, "superconducting_temperature_K": 0.0, "superconducting_temperature_at_other_mu_star_K": {"0.10": 0, "0.16": 0}, "superconducting_temperature_anisotropic_K": 0.11, "sommerfeld_coefficient_with_phonon_enhancement_mJ_per_K2_per_mol_of_formula_units": 1.7, "states_of_both_spins_at_fermi_level_per_eV_per_atom": 0.18, "plasma_energy_eV": 4.3, "root_mean_square_fermi_speed_1e6_m_per_s": 0.73, "coupling_weighted_logarithmic_mean_phonon_energy_meV": 12, "coupling_weighted_root_mean_square_phonon_energy_meV": 19, "lambda_times_mean_square_phonon_energy_meV2": 110, "phonon_energy_below_which_half_of_lambda_lies_meV": 11, "highest_phonon_energy_meV": 52}, "measured": ["Measured on Pd2Si (P-62m): Sommerfeld coefficient 0.553 mJ/(K²·mol of atoms) (low-temperature specific heat).", "Measured on Pd2Si (P-62m): plasma energy 2.8 eV (Drude fit to optical constants)."], "structure": {"cell": {"a": 6.299, "b": 3.708, "c": 7.296}, "sites": [["Pd", "4c", 0.0294, 0.25, 0.1582], ["Pd", "4c", 0.1396, 0.25, 0.5707], ["Si", "4c", 0.2516, 0.25, 0.8767]], "relaxed_in": "r²SCAN", "starting_structure": "a calculated one from the Alexandria database"}, "ground_state": {"method": "r²SCAN", "program": "dft", "energy_above_hull_meV_per_atom": 0, "magnetic_order": "none"}, "notes_on_the_results": {"notes": ["With an eighth of the points on the mesh for the Fermi surface, λ comes out 1% lower. The full mesh's density of states is within 3% of the converged one. The phonons' own mesh wasn't refined. At q = (0, 0, 0.5), q = (0, 0.5, 0), q = (0, 0.5, 0.5), q = (0.5, 0, 0.5), q = (0.5, 0.5, 0) and q = (0.5, 0.5, 0.5) in the reciprocal axes of the cell that is given, where a distortion would double the primitive cell, the phonons are merely interpolated, so an instability there could be missed.", "A run warned that the anisotropic equations gave gaps of both signs. An assumed μ* can then stand for too little repulsion, so their transition temperature may be too high."]}, "run_times": {"this_property": ["r²SCAN single point, 2 runs (12 atoms): 8 s (48 k-points) and 26 s (500 k-points) on 4 vCPUs (AMD EPYC).", "r²SCAN relaxation (12 atoms, 224 k-points, 3 steps): 10 s on 16 vCPUs (AMD EPYC).", "r²SCAN DFPT electron–phonon coupling with its ground state, Boltzmann resistivity and Eliashberg equations (12 atoms, 324 k-points, 12-point q-mesh, 6,144-point fine k- and q-mesh): 37 min on 60 vCPUs (Intel Xeon).", "Together these used 37 vCPU-hours."]}}